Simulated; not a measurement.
{"property": "formation energy and charge levels of a defect in a 2D semiconductor or insulator", "host": "monolayer WS₂ (2H)", "formula": "WS2", "defect": "the atoms of NH on a site of S", "symbol": "NH_S", "series": ["Groups on a site of S, in monolayer WS₂, with what is put in changing", "Monolayers with NH on the site of an anion, with the host changing", "NH_S in monolayer WS₂, with the biaxial strain changing"], "method": "Plane-wave PAW DFT in our DFT code, on a free-standing monolayer that repeats only in its plane, with no symmetry and no vibrations. r²SCAN+rVV10 made 68 rough relaxations in a cell of 48 sites at one k-point, from different sites, remade bonds, random moves and net spins, and from the lowest neutral shapes among 120 relaxations in the learned potential PET-MAD and in another. r²SCAN+rVV10 relaxed the lowest few at each charge in the main cell of 108 sites at Γ, and HSE06, which has no dispersion here, relaxed the lowest few of those, and each charge's shape at the next. r²SCAN+rVV10 also tried HSE06's lowest. rev-vdW-DF2 relaxed only r²SCAN+rVV10's lowest, or failing that HSE06's. Each of these three functionals has its own lattice, which is held. Forces were brought under 0.025 eV/Å. The charges from −2 to +2 were tried. The screened hybrid is a single point on HSE06's structure. It is r²SCAN with a share of exact exchange that follows the sheet's calculated screening, from 7% at short range to 100% at long range. Spin–orbit coupling is only in the values that name it, which are single points with any moment along the normal. Each listed charge's lowest state in the main cell was tested by our DFT code's search for lower electronic states. A charged cell is corrected to a lone defect by our own form of the dielectric-slab correction (after Komsa and others, Phys. Rev. X 4, 031044), with r²SCAN+rVV10's static polarisabilities and the far atoms' potentials.", "lab_check_and_known_error": "This kind missed its lab check for levels, sites and ionisation energies, and passed it for the type of doping. The levels were measured by tunnelling in Mo and W dichalcogenides on substrates, while these sheets are free, and are themselves uncertain by 0.1 to 0.35 eV. With spin–orbit shifts added, HSE06's one-electron levels missed 21 measured depths by 0.30 eV on average (14% of the gap, against a mark of 10%), mostly by being shallower, and ordered 87% of clearly different pairs rightly. Its charge transition levels missed 12 by 0.29 eV (15%), the screened hybrid's by 0.27 (14%), and both ordered only 55% rightly. HSE06 had the measured type of doping in 24 of 26 cases, and the site, shape or spin in 10 of 14, some of them measured on thicker crystals, and two hosts' ionisation energies missed by 3% on average. Before doubtful measurements were set aside those were 25 of 29, 10 of 15 and, for three hosts, 6%. No formation energy was checked against a measurement. In r²SCAN+rVV10, and mostly in Mo and W dichalcogenides, a cell about twice as large moved formation energies and levels by 0.02 eV on average (under 1% of the mean energy or gap), though a shallow carrier's can move by 0.2. In that functional VASP repeated 49 formation energies to 0.02 eV on average (0.7% of their mean size), and 99 levels to under 0.01 eV (0.3% of the gap). In 59 cases from across this kind, a search with three times the starts found an HSE06 state that was over 0.1 eV lower (4% of a typical gap) at 10 of 195 charges, by up to 0.85 eV, though at none in a Mo or W dichalcogenide.", "definitions": "A defect counts as named while its guests stay near their sites and no other atom leaves its own by most of a bond. Other defects of the same atoms, such as swaps, weren't searched in full. Charge transition levels are thermodynamic, between the lowest shapes and spins found at each charge, and include the weakly screened energy of charging a sheet in vacuum. Of the band gaps, only the screened hybrid's and G₀W₀'s have that energy too, so a level just beyond another method's edge (a negative depth) can be inside a free sheet's gap. The screened hybrid's depths can be a few tenths of an eV too large, as its gap is mostly wider than G₀W₀'s and lacks spin–orbit coupling. A substrate or a dielectric would narrow the gap, and make donors and acceptors shallower. A carrier spreads over the cell if its mean weight on the outer half of the atoms is over 60% of that on all. A charge that is only such a carrier isn't counted, and a method that doesn't hold a charge has no value for its levels. A defect that is positive at mid-gap acts as a donor, and one that is negative as an acceptor, while a neutral one may still be a deep trap. There two charges are given where a level lies within 0.1 eV, and a neutral defect's spread carrier counts as given up. The screening length is 2π times the in-plane polarisability. One-electron levels are Kohn–Sham eigenvalues above that method's valence band, aligned by the far atoms with no charge correction. They're among the ten bands on either side of the last filled one, less those that spread over the cell. Without spin or spin–orbit coupling each holds two electrons. HSE06's solid reservoirs have r²SCAN+rVV10's cells, which are scaled to its own minimum unless they hold layers, chains or molecules. In a limit that is rich in one of the host's elements, the monolayer sets the other's, and no further compound is considered. A method in which the monolayer is unstable against its elements has no such limits. Heights count from the bent sheet, and nearest atoms are in Å from the defect's middle, with z along the normal. Moments are Hirshfeld's. A small v is a vacancy.", "notes": ["At the charge +2, r²SCAN+rVV10 didn't hold a further hole at the defect.", "At the charge +1, r²SCAN+rVV10 didn't hold a further hole at the defect.", "At the charge -1, r²SCAN+rVV10 didn't hold a further electron at the defect.", "At the charge -2, r²SCAN+rVV10 didn't hold a further electron at the defect."], "host_values": {"lattice_constants_Å": {"HSE06": [3.159], "r²SCAN+rVV10": [3.17], "rev-vdW-DF2": [3.173]}, "bonds_in_HSE06_Å": {"W–S": [2.4]}, "band_gap_eV": {"HSE06": 2.36, "screened hybrid": 2.93, "r²SCAN+rVV10": 1.97, "rev-vdW-DF2": 1.86, "r²SCAN+rVV10 with spin–orbit coupling": 1.71, "G₀W₀ from r²SCAN, on HSE06's structure": 2.7}, "valence_band_from_the_vacuum_eV": {"HSE06": -6.11, "screened hybrid": -6.43, "r²SCAN+rVV10": -5.95, "rev-vdW-DF2": -5.93, "r²SCAN+rVV10 with spin–orbit coupling": -5.72}, "static_screening_length_in_r²SCAN+rVV10_Å": 37.7, "formation_energy_eV_per_formula_unit": {"HSE06": -2.74, "r²SCAN+rVV10": -2.55, "rev-vdW-DF2": -2.49}}, "formation_energy_when_neutral_eV": {"from N₂ gas, H₂ gas and α-S": {"HSE06": 0.13, "r²SCAN+rVV10": -0.08, "rev-vdW-DF2": -0.01}, "on the two limits": "They are lower bounds, since a guest's own compounds with the host's elements may form first, which can raise them by several eV.", "W-rich, with N from N₂ gas and H from H₂ gas": {"HSE06": -1.24, "r²SCAN+rVV10": -1.35, "rev-vdW-DF2": -1.26}, "S-rich, with N from N₂ gas and H from H₂ gas": {"HSE06": 0.13, "r²SCAN+rVV10": -0.08, "rev-vdW-DF2": -0.01}}, "charge_with_the_Fermi_level_at_mid_gap": {"HSE06": "0", "screened hybrid": "0", "r²SCAN+rVV10": "0", "rev-vdW-DF2": "0"}, "charges_stable_within_the_gap": {"HSE06": [0], "screened hybrid": [0]}, "charge_transition_levels": [], "agreement_of_the_methods": "HSE06, r²SCAN+rVV10 and rev-vdW-DF2 all put the formation energy from the elements within 0.15 eV of zero. HSE06, screened hybrid, r²SCAN+rVV10 and rev-vdW-DF2 agree on its charge at mid-gap.", "states": [{"charge": 0, "method": "HSE06", "net_spin_μB": 0, "structure": "One N lies 0.50 Å inwards from a site of S, with 1 H at 1.01 Å and 3 W at 2.09 Å. One H lies 0.51 Å outwards from a site of S, with 1 N at 1.01 Å.", "Bader_charges_e": ["N -1.35", "H +0.42"], "one_electron_levels_in_the_gap_eV": {"HSE06": [], "r²SCAN+rVV10 with spin–orbit coupling": []}, "nearest_atoms": ["N 0.00 0.00 1.00", "H 0.00 0.00 2.01", "W 0.00 -1.78 -0.09", "W -1.54 0.89 -0.09", "W 1.54 0.89 -0.09", "S 0.00 0.00 -1.71", "S -3.10 0.00 1.51", "S -1.55 2.68 1.51", "S 1.55 -2.68 1.51", "S 3.10 0.00 1.51", "S 1.55 2.68 1.51", "S -1.55 -2.68 1.51"]}], "lowest_neutral_shapes_of_the_search": [{"method": "r²SCAN+rVV10, roughly, in the small cell", "above_the_lowest_eV": 0.0, "net_spin_μB": 0, "structure": "One N lies 0.49 Å inwards from a site of S, with 1 H at 1.02 Å and 3 W at 2.10 Å. One H lies 0.53 Å outwards from a site of S, with 1 N at 1.02 Å."}, {"method": "r²SCAN+rVV10, roughly, in the small cell", "above_the_lowest_eV": 2.36, "net_spin_μB": 0, "structure": "One N lies 0.53 Å inwards from a site of S, with 3 W at 2.04 Å. One H lies 0.16 Å from the sheet's middle plane, in a hollow, with 3 W at 1.83 Å."}, {"method": "r²SCAN+rVV10, roughly, in the small cell", "above_the_lowest_eV": 2.47, "net_spin_μB": 0, "structure": "One N lies 0.53 Å inwards from a site of S, with 3 W at 2.01 (×2) and 2.03 Å. One H lies 1.25 Å beyond the sheet's outer plane of atoms, in line with a site of S along the normal, with 1 S at 1.36 Å."}], "run_times": ["r²SCAN+rVV10 single point in our DFT code (48 atoms): 13 s on 4 vCPUs (AMD EPYC).", "r²SCAN+rVV10 rough relaxations of the search, up to eight in turn, in our DFT code, 13 runs (49 atoms): 68 to 923 s each on 4 vCPUs (AMD EPYC, Intel Xeon).", "relaxations with a learned potential, and not DFT (49 atoms): 6 s on one shared H100.", "relaxations with the learned potential PET-MAD, and not DFT (49 atoms): 113 s on 16 vCPUs (AMD EPYC).", "r²SCAN+rVV10 single point in our DFT code, 3 runs (108 to 109 atoms): 25 to 44 s each on 16 vCPUs (AMD EPYC).", "r²SCAN+rVV10 relaxation in our DFT code, 7 runs (109 atoms): 46 to 166 s each on 16 vCPUs (AMD EPYC).", "HSE06 single point in our DFT code (108 atoms): 15 s on one H200.", "HSE06 relaxation in our DFT code (109 atoms): 108 s on 16 vCPUs (AMD EPYC).", "HSE06 search for a lower electronic state in our DFT code (109 atoms): 50 s on one H100.", "r²SCAN+rVV10 search for a lower electronic state in our DFT code (109 atoms): 204 s on 16 vCPUs (AMD EPYC).", "screened hybrid single point in our DFT code (108 atoms): 26 s on one H100.", "screened hybrid single point with a search for a lower electronic state in our DFT code (109 atoms): 38 s on one H200.", "rev-vdW-DF2 single point in our DFT code (108 atoms): 22 s on 16 vCPUs (AMD EPYC).", "rev-vdW-DF2 relaxation with a search for a lower electronic state in our DFT code (109 atoms): 72 s on 16 vCPUs (AMD EPYC).", "r²SCAN+rVV10 spin–orbit single point in our DFT code (108 atoms): 12 s on one H200.", "r²SCAN+rVV10 spin–orbit single point with a search for a lower electronic state in our DFT code (109 atoms): 16 s on one H200."]}